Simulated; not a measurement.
{"formula": "NH4NaPO3F·H2O", "space_group": "Pc", "property": "refractive index and optical absorption", "method": {"name": "r²SCAN+rVV10 by independent particles, moved to HSE06's gap, without excitons, local fields, phonons or spin–orbit coupling", "program": "dft", "known_error": "In our tests on 54 crystals with direct gaps over 1.2 eV, it missed the refractive index measured below the gap by 3% on average, while Abbe numbers were about a quarter too high, and absorption near the edge was often only half the measured."}, "notes": ["Local fields would lower the index and the absorption most for light polarised perpendicular to its layers. In our tests on four layered semiconductors, that index less the one within the layers was 0.2 to 0.6 too high, so a large birefringence may be half the real one, and a small one many times too small or of the wrong sign.", "The onsets share the error of HSE06's gap. In our tests on 19 crystals other than halides to which it gave over 6 eV, HSE06 missed the measured gap, mostly an edge of absorption, by 0.65 eV on average, and was usually too narrow.", "The remaining notes are on the crystal's structure and ground state.", "The gap in r²SCAN+rVV10 is typically 20 to 30% too narrow, by our tests."], "values": {"refractive_index_at_long_wavelengths": 1.48, "electronic_permittivity": 2.19, "refractive_index_at_589_nm": 1.49, "refractive_index_at_589_nm_by_polarisation": {"at 5° from a": 1.48, "along b": 1.48, "nearly perpendicular to the ab plane": 1.5}, "birefringence_at_long_wavelengths": 0.023, "birefringence_at_589_nm": 0.024, "abbe_number": 85, "onset_of_direct_absorption_at_1_per_μm_eV": 7.72, "onset_above_band_gap_eV": 0.81, "onset_of_direct_absorption_at_10_per_μm_eV": 8.77, "direct_absorption_at_589_nm_per_μm": 0, "efficiency_of_an_ideal_solar_cell_0.5_μm_thick_by_direct_absorption_percent": 0.0}, "structure": {"cell": {"a": 4.842, "b": 8.878, "c": 7.623, "beta": 128.04}, "sites": [["Na", "2a", 0, 0.0394, 0], ["P", "2a", 0.3959, 0.2195, 0.5108], ["O", "2a", 0.067, 0.1735, 0.2853], ["O", "2a", 0.3378, 0.2222, 0.9889], ["O", "2a", 0.4387, 0.3883, 0.5517], ["O", "2a", 0.471, 0.128, 0.7024], ["N", "2a", 0.8935, 0.4476, 0.0109], ["H", "2a", -0.0213, 0.3527, 0.1092], ["H", "2a", 0.1039, 0.494, 0.5415], ["H", "2a", 0.3513, 0.1976, 0.8692], ["H", "2a", 0.5797, 0.2092, 0.1217], ["H", "2a", 0.7329, 0.4155, 0.8447], ["H", "2a", 0.7461, 0.4863, 0.5376], ["F", "2a", 0.7088, 0.1771, 0.5]], "relaxed_in": "r²SCAN+rVV10", "starting_structure": "a measured one from the Crystallography Open Database"}, "ground_state": {"method": "r²SCAN+rVV10", "program": "dft", "energy_above_hull_meV_per_atom": 18, "magnetic_order": "none"}, "notes_on_the_results": {"notes": ["Every transition is moved up by 1.29 eV, which makes the least direct gap 6.91 eV, as in HSE06. That is also its band gap.", "The transition across r²SCAN+rVV10's least direct gap, at Γ, is forbidden or nearly so: its Kane energy 2|p|²/m is under 0.01 eV. The first transition at that point whose mean Kane energy is 1 eV or more lies 1.58 eV higher.", "Direct absorption that is under 1 per μm, but can still matter in a thick piece, begins at the least direct gap of 6.91 eV.", "Some polarisation reaches 1 per μm at 7.59 eV, and at 8.23 eV all of them do, a spread of 0.64 eV. The first polarisation lies along b and the last at 21° from a, 90° apart.", "Up to 14 eV, the mean ε₂, smoothed, has a peak of 2.2 at 11.9 eV."]}, "run_times": {"this_property": ["HSE06 single point with band energies (28 atoms, 24 k-points, bands at 5 k-points): 25 s on 16 vCPUs (AMD EPYC).", "r²SCAN+rVV10 single point with independent-particle optics, 2 runs (28 atoms, 72 k-points): 15 s (1 k-point for the optics, 48 empty bands) and 1.9 min (69 empty bands) on 16 vCPUs (AMD EPYC).", "Together these used 41 vCPU-minutes."]}}